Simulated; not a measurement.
{"formula": "Ca2Ni3O8", "space_group": "C2/m", "property": "orbital make-up of the electronic states", "method": {"name": "r²SCAN+U (U = 2.4 eV on Ni), with Löwdin's projections of the states", "program": "our DFT code", "known_error": "In our tests on eleven compounds of Cr to Ni, VASP's U, which acts on other orbitals than our DFT code's, gave the d states 1 to 9 points more of the valence edge, in one made the lowest empty state another band's, and moved the d states' centre up by up to 0.4 eV and the anion's p down by up to 0.6 in the five where those were compared, while another choice of orbitals often changes a share by 10 to 60% of itself."}, "notes": ["Our DFT code projects the states on free atoms' orbitals, made orthogonal by Löwdin's method, and our own script averages over energy, so counts and shares are approximate.", "A shell's centre is the mean energy of the middle 80% of its filled states, over all its element's atoms, and its marks are the means around their 10% and 90% points. Its count includes its share of the bonds, so a formally empty shell has one too.", "What a shell has below the lowest energy that is counted, as in the 2s bands of N, O and F, is left out, so its count can be short.", "Energies are from the valence-band top, and states are counted down to −12 eV. A shell may have gaps between its marks, so its centre is a mean and needn't be a level. Weight in a distant band can pull a mark far out, and the centre too.", "The U lowers the filled states of the shell that it acts on and raises the empty ones, so these figures depend on its size.", "The shares of the highest filled and the lowest empty state are means over any states that are degenerate with them. Those within 0.3 eV can differ, since a flatter band nearby can outweigh that state.", "The rest of the states lies in shells that aren't named, such as most elements' outer s, or in no orbital, as between the atoms. Most metals' empty p shells aren't projected on, so their neighbours' counts and shares take in part of that weight.", "The empty d shell of Ca is projected on for the shares, and not for the counts.", "The d shell of Ca is wide enough to take in part of the neighbours' states, so its weight in the filled states can be too high.", "The remaining notes are on the crystal's structure and ground state.", "In a compound of low-spin Fe, Co or Ni without moments, the gap in r²SCAN+U can be too wide as well as too narrow."], "caution": "The crystal's structure or ground state is in some doubt; see the notes after the results.", "values": {"filled_shells": {"Ni 3d": {"electrons_per_atom": 7.9, "centre_eV": -3.9, "lower_mark_eV": -5.8, "upper_mark_eV": -1.5}, "O 2p": {"electrons_per_atom": 5.0, "centre_eV": -2.77, "lower_mark_eV": -5.6, "upper_mark_eV": -0.5}}, "shares_within_0.3_eV_of_the_valence_band_top_percent": {"O 2p": 84, "Ni 3d": 12, "Ca 3d": 2, "the rest": 1}, "shares_within_0.3_eV_of_the_conduction_band_bottom_percent": {"Ni 3d": 50, "O 2p": 40, "Ca 3d": 4, "the rest": 6}, "shares_of_the_highest_filled_state_percent": {"O 2p": 93, "Ni 3d": 6, "Ca 3d": 1, "the rest": 1}, "shares_of_the_lowest_empty_state_percent": {"Ni 3d": 53, "O 2p": 36, "Ca 3d": 5, "the rest": 6}}, "structure": {"cell": {"a": 10.896, "b": 5.728, "c": 4.876, "beta": 109.31}, "sites": [["Ca", "4i", 0.2768, 0, 0.8335], ["Ni", "2a", 0, 0, 0], ["Ni", "4h", 0, 0.2528, 0.5], ["O", "4i", 0.0944, 0, 0.3995], ["O", "4i", 0.3989, 0, 0.5385], ["O", "8j", 0.0987, 0.2231, 0.8891]], "relaxed_in": "r²SCAN+U (U = 2.4 eV on Ni)", "starting_structure": "a calculated one from the Materials Project"}, "ground_state": {"method": "r²SCAN+U", "program": "our DFT code", "energy_above_hull_meV_per_atom": 29, "magnetic_order": "none"}, "notes_on_the_results": {"notes": ["The remaining notes are on the crystal's structure and ground state.", "Learned potentials relaxed some other structures of this formula and put them higher, and DFT didn't calculate them, so one may still be lower."]}, "run_times": {"this_property": ["Our DFT code, r²SCAN+U single point with density of states, 2 runs (13 atoms, 150 k-points, 1,452-point k-mesh for the density of states): 20 to 30 s each on 16 vCPUs (AMD EPYC).", "Of these, the runs added for the analysis of the shells used 5.3 vCPU-minutes.", "Of these, the runs added for the analysis of the band edges used 8.0 vCPU-minutes."]}}